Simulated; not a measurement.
{"formula": "BeSeO3·H2O", "space_group": "P2_12_12_1", "property": "electric field gradients and quadrupole couplings", "method": {"name": "r²SCAN", "program": "dft", "known_error": "In our tests on 74 crystals, 83 quadrupole couplings of various elements lay typically 10% from the measured ones, and within 25% four times in five, though small ones can be far off."}, "notes": ["The gradients are for atoms at rest. Vzz is the tensor's principal value of largest size. A coupling is the size of eQVzz/h, for the isotope's tabulated quadrupole moment Q (Stone, IAEA, INDC(NDS)-0833, 2021). A site's number counts its element's sites in the structure's order.", "Our tests had no ²H. Where water or a CH₃, NH₃ or NH₄ group turns, a measured coupling is an average, and can be far smaller.", "The remaining notes are on the crystal's structure and ground state.", "The gap in r²SCAN is typically 20 to 30% too narrow, by our tests."], "structure": {"cell": {"a": 5.593, "b": 7.524, "c": 7.819}, "sites": [["Be", "4a", 0.114, 0.2383, 0.2323], ["H", "4a", 0.1325, 0.5918, 0.5588], ["H", "4a", 0.2269, 0.5381, 0.1845], ["Se", "4a", 0.2077, 0.0842, 0.5764], ["O", "4a", 0.091, 0.0874, 0.0836], ["O", "4a", 0.1614, 0.767, 0.2117], ["O", "4a", 0.21, 0.8302, 0.8841], ["O", "4a", 0.2336, 0.4152, 0.142]], "relaxed_in": "r²SCAN", "starting_structure": "a calculated one from the Materials Project"}, "values": {"sites": {"Be": {"Vzz_1e21_V_per_m2": 0.075, "asymmetry": 0.49, "isotope": "9Be", "quadrupole_coupling_size_MHz": 0.096, "highest_NQR_line_MHz": 0.05}, "H1": {"Vzz_1e21_V_per_m2": 2.89, "asymmetry": 0.18, "isotope": "2H", "quadrupole_coupling_size_MHz": 0.2, "highest_NQR_line_MHz": 0.159}, "H2": {"Vzz_1e21_V_per_m2": 3.27, "asymmetry": 0.15, "isotope": "2H", "quadrupole_coupling_size_MHz": 0.226, "highest_NQR_line_MHz": 0.178}, "Se": {"Vzz_1e21_V_per_m2": -36.8, "asymmetry": 0.11}, "O1": {"Vzz_1e21_V_per_m2": 13.7, "asymmetry": 0.32, "Vzz_axis": "towards a neighbouring Se", "isotope": "17O", "quadrupole_coupling_size_MHz": 8.5, "highest_NQR_line_MHz": 2.5}, "O2": {"Vzz_1e21_V_per_m2": 13.8, "asymmetry": 0.23, "Vzz_axis": "towards a neighbouring Se", "isotope": "17O", "quadrupole_coupling_size_MHz": 8.55, "highest_NQR_line_MHz": 2.54}, "O3": {"Vzz_1e21_V_per_m2": 14.2, "asymmetry": 0.12, "Vzz_axis": "towards a neighbouring Se", "isotope": "17O", "quadrupole_coupling_size_MHz": 8.77, "highest_NQR_line_MHz": 2.63}, "O4": {"Vzz_1e21_V_per_m2": -14.2, "asymmetry": 0.56, "Vzz_axis": "at 88° to the line to its nearest atom, an H", "isotope": "17O", "quadrupole_coupling_size_MHz": 8.82, "highest_NQR_line_MHz": 2.51}}}, "ground_state": {"method": "r²SCAN", "program": "dft", "energy_above_hull_meV_per_atom": 0, "magnetic_order": "none"}, "notes_on_the_results": {"notes": ["By Löwdin's projections, O2's p orbital along the axis of Vzz holds 1.40 electrons, and the two across it 1.80 each on average; O3's p orbital along the axis of Vzz holds 1.39 electrons, and the two across it 1.80 each on average; O4's p orbital along the axis of Vzz holds 1.92 electrons, and the two across it 1.55 each on average. These counts move charge from anions to cations, so they compare only between sites with like neighbours, and to about 0.03 electron. In our tests such counts followed large changes of a gradient, but not always those of about 10%."]}, "run_times": {"this_property": ["r²SCAN single point with electric field gradients (32 atoms, 120 k-points): 10 s on 16 vCPUs (AMD EPYC).", "r²SCAN single point (32 atoms, 120 k-points): 16 s on 16 vCPUs (AMD EPYC).", "Together these used 6.9 vCPU-minutes."]}}